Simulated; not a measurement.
{"formula": "Sr3BO5", "space_group": "I4/mcm", "property": "optical response and colour of a metal", "method": {"name": "r²SCAN", "program": "dft", "known_error": "In our tests on 21 metals, its reflectance near 633 nm missed the measured one by 4 percentage points in the median, but by 19 to 28 in copper, TiN and AuAl₂, and in an earlier test by 38 in VN."}, "notes": ["The spectrum is that of independent particles, without local fields or spin–orbit coupling. The free electrons' damping isn't calculated, but taken as 0.1 eV. The transitions between bands are smeared by 0.1 eV, and their lifetimes, which would smooth peaks and dips, are left out.", "A reflectance is a flat surface's at normal incidence, and the colour is that of its mirror reflection in daylight. They and ε are means over polarisations. The film is free-standing and has that mean ε, and the sunlight is AM1.5G. The sphere is far smaller than the wavelength, and a value for a range is a mean over photon energy. The dip is the lowest clear local minimum from 390 to 750 nm, and its place is only rough.", "These are the figures of the magnetic order that is given, and can change much with that order. The plasma energy and colour can be far off if the moments are false.", "The lowest plasmon is taken as the first energy at which ε₁ rises through zero with an ε₂ under 2, or under 5 if that zero is sharp. The strongest peak of energy loss can lie far higher.", "The remaining notes are on the crystal's structure and ground state.", "r²SCAN can give a metal moments that are too large, or that the real one lacks, and can choose the wrong order."], "caution": "The crystal's structure or ground state is in some doubt; see the notes after the results.", "values": {"unscreened_plasma_energy_of_free_electrons_eV": 1.38, "least_unscreened_plasma_energy_over_polarisations_eV": 0.99, "polarisation_of_plasmon_and_onset": "across c", "lowest_plasmon_eV": 1.43, "interband_onset_eV": null, "width_of_clear_window_above_plasmon_eV": 5.12, "reflectance_percent": {"450 nm": 5, "550 nm": 3, "633 nm": 3, "650 nm": 3}, "permittivity_at_633_nm": {"ε1": 1.8, "ε2": 0.52}, "dip_in_reflectance": {"wavelength_nm": 720, "reflectance_percent": 2}, "interband_ε2": {"0.5 eV": 8.3, "0.75 eV": 2.3, "1 eV": 2.4, "1.25 eV": 1.4, "1.5 eV": 0.8, "2 eV": 0.48, "3 eV": 0.02, "5 eV": 0.08}, "colour_CIELAB": {"L*": 22, "a*": 0, "b*": -8, "C*": 8}, "sunlight_absorbed_by_an_opaque_piece_percent": 83, "daylight_through_a_10_nm_film_percent": 96, "width_of_hyperbolic_range_eV": 0.0, "absorption_of_a_small_sphere_in_water_um2_per_um3": {"400 to 700 nm": 2.0, "700 to 1350 nm": 15}, "mean_interband_ε2_from_800_to_2500_nm": 2.4}, "structure": {"cell": {"a": 6.781, "c": 10.299}, "sites": [["Sr", "4a", 0, 0, 0.25], ["Sr", "8h", 0.1806, 0.6806, 0], ["B", "4b", 0, 0.5, 0.25], ["O", "4c", 0, 0, 0], ["O", "16l", 0.1223, 0.6223, 0.3378]], "relaxed_in": "r²SCAN", "starting_structure": "a calculated one from the Alexandria database"}, "ground_state": {"method": "r²SCAN", "program": "dft", "energy_above_hull_meV_per_atom": 97, "magnetic_order": "ferromagnetic", "kind_of_order_is_decided_in_this_method": false}, "notes_on_the_results": {"notes": ["The free electrons' plasma energy is 1.38 eV (1.5 across c and 1.0 along c). The plasmon is given for light polarised across c, where the crystal conducts best. With the transitions between bands, the lowest plasmon lies at 1.43 eV, where that polarisation's ε₁ rises through zero and ε₂, with the free electrons' part, is 0.76. By axis, the lowest plasmons are: 1.43 eV across c and 0.79 eV along c.", "Up to 8 eV, the mean ε₂ of the transitions between bands has a local peak of 0.54 at 4.5 eV. For light polarised across c, the ε₂ of the transitions between bands is already over 1 at 0.3 eV, the lowest energy that is looked at, so no onset is given. But it falls under 1 higher up. Counting only energies below 5 eV, it stays there longest from 1.27 eV, and that stretch ends at 6.55 eV. It stays under 1 from the plasmon up to 6.55 eV, which is a clear window of 5.12 eV.", "At 633 nm, depending on the polarisation, it reflects 2% across c and 5% along c, a contrast of 2 points by the unrounded values.", "Between 0.5 and 5 eV, a small sphere of it in water absorbs with its most prominent peak at 1.09 eV, where its cross-section for each volume is 30 μm² per μm³ and ε is −2.3 + 2.1i for the polarisation that absorbs most. The sphere's plasmon needs ε₁ near −3.5 and a small ε₂.", "From 0.79 eV to 1.42 eV, ε₁ is negative for one polarisation and positive for another. But to count as hyperbolic it has to be larger in size than ε₂ in both, and no such range is 0.05 eV wide. Within that stretch it comes nearest at 0.98 eV, where ε is −2.8 + 2.9i across c and 1.9 + 2.0i along c.", "The remaining notes are on the crystal's structure and ground state.", "The magnetic order is undecided, since the lowest states are too close to rank with confidence.", "The crystal's carriers and moments are those of holes in its anions' p bands. A functional without exact exchange spreads such holes too far, and so can a hybrid on the same symmetric structure. A real crystal would probably trap them, on single anions or in bonds between two, and not be a magnetic metal."]}, "run_times": {"this_property": ["r²SCAN single point with independent-particle optics (18 atoms, 432 k-points, 169 bands, k·p interpolation between the k-points, spin-polarised): 77 s on 16 vCPUs (AMD EPYC)."]}}